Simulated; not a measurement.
{"formula": "Na2Ti3O7", "space_group": "P2_1/m", "property": "the gap in a hybrid whose exact exchange follows the crystal's screening at every distance", "method": {"name": "a range-separated dielectric-dependent hybrid, starting from the crystal as relaxed in r²SCAN", "program": "dft", "run_in": "DD-RSH-CAM", "in_general": "DD-RSH-CAM (Chen et al., 2018, Phys. Rev. Materials 2, 073803) has full exact exchange at short range, and at long range a share 1/ε∞, by r²SCAN. Elements beyond Ni bring spin–orbit coupling, except beside some lanthanides. Zero-point motion is omitted. On 37 semiconductors without O or Cu, at measured cells, its mean error was 0.16 eV, and plain HSE06's 0.22. Many oxides' gaps are 0.5 to 1 eV too wide. The DFT code gives the permittivity, the screening and the levels. Our own scripts fit the range, and find the band edges, taking levels between the k-mesh's points from a like hybrid of shorter range.", "caveats": ["Where a band edge is made of d levels whose shell isn't full, DD-RSH-CAM's gap can be far too wide: by 1 to 3 eV in the monoxides from MnO to NiO (Liu et al., 2020, J. Phys.: Condens. Matter 32, 015502). In our tests it is 0.7 eV too wide in TiO₂, whose shell is empty, and in LiCoO₂, whose cobalt has no moment, it is 6.5 eV where HSE06 gives 4.2."]}, "notes": ["The DFT code calculated the crystal as relaxed in r²SCAN, with no atom moved, and made its orbitals self-consistent in the dielectric-dependent hybrid DD-RSH-CAM. Here its share of exact exchange falls from 100% at short range to 23.9% at long range, and the rest is PBE's. The share is half way down when two electrons are 0.36 Å apart.", "Where a band edge is made of d levels whose shell isn't full, DD-RSH-CAM's gap can be far too wide: by 1 to 3 eV in the monoxides from MnO to NiO (Liu et al., 2020, J. Phys.: Condens. Matter 32, 015502). In our tests it is 0.7 eV too wide in TiO₂, whose shell is empty, and in LiCoO₂, whose cobalt has no moment, it is 6.5 eV where HSE06 gives 4.2."], "structure": {"cell": {"a": 8.551, "b": 3.784, "c": 9.137, "beta": 101.72}, "sites": [["Na", "2e", -0.0015, 0.25, 0.1585], ["Na", "2e", 0.1811, 0.25, 0.5854], ["Ti", "2e", 0.5313, 0.25, 0.2802], ["Ti", "2e", 0.6473, 0.25, 0.985], ["Ti", "2e", 0.7496, 0.25, 0.6763], ["O", "2e", 0.3034, 0.25, 0.3171], ["O", "2e", 0.415, 0.25, 0.0436], ["O", "2e", 0.5153, 0.25, 0.7535], ["O", "2e", 0.6497, 0.25, 0.4626], ["O", "2e", 0.7189, 0.25, 0.1876], ["O", "2e", 0.8255, 0.25, 0.9087], ["O", "2e", 0.9445, 0.25, 0.6532]], "relaxed_in": "r²SCAN", "starting_structure": "a measured one from the Crystallography Open Database"}, "values": {"band_gap_by_DD-RSH-CAM_in_eV": 6.46, "excess_of_the_least_direct_gap_over_the_band_gap_by_DD-RSH-CAM_in_eV": 0.06, "electronic_permittivity_by_r²SCAN": 4.18, "inverse_range_of_the_screening_in_Å⁻¹": 1.34}, "notes_on_the_results": {"notes": ["The share at long range is the inverse of the electronic permittivity, which by perturbation theory in r²SCAN is 4.18, the mean of the principal values 3.52, 4.42 and 4.60.", "The inverse range, μ = 1.34 Å⁻¹, is fitted to the screening, as calculated at 1216 wavevectors in the random-phase approximation on r²SCAN's bands.", "Band gap in DD-RSH-CAM, without spin–orbit coupling: 6.46 eV, indirect, from a point near k = (0.49, 0.41, −0.51) to the zone-boundary point k = (0, 0, 0.5). The least direct gap is 6.52 eV, at Γ. Here k is in the reciprocal axes of the conventional cell."]}, "run_times": {"this_calculation": ["r²SCAN DFPT permittivity and Born charges with their ground state (24 atoms, 36 k-points, 96-point k-mesh for the field's response in a reduced basis): 1.9 min on 16 vCPUs (AMD EPYC).", "RPA@r²SCAN dielectric matrix at one q-point with its ground state (24 atoms, 2 k-points, 1,208 empty bands, 150 eV screening cutoff): 22 s on 16 vCPUs (AMD EPYC).", "DD-RSH-CAM single point (24 atoms, 30 k-points): 60 s on 16 vCPUs (AMD EPYC).", "DD-RSH-CAM's screened stand-in single point with band energies (24 atoms, 30 k-points, bands at 7 k-points): 3.6 min on 16 vCPUs (Intel Xeon).", "Together these used 1.8 vCPU-hours."]}}